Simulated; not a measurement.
{"property": "formation energy and charge levels of a defect in a 2D semiconductor or insulator", "host": "monolayer SnSe₂ (1T)", "formula": "SnSe2", "defect": "an adatom of Zn", "symbol": "Zn_ad", "series": ["Adatoms on monolayer SnSe₂, with what is put in changing", "Monolayers with Zn as an adatom, with the host changing"], "method": "Plane-wave PAW DFT in our DFT code, on a free-standing monolayer that repeats only in its plane, with no symmetry and no vibrations. r²SCAN+rVV10 made 88 rough relaxations in a cell of 36 sites at one k-point, from different sites, remade bonds, random moves and net spins, and from the lowest neutral shapes among 120 relaxations in a learned potential. The search had no starts from the learned potential PET-MAD. In 3,051 other cases its starts gave a neutral form over 0.1 eV (4% of a typical gap) below the other first starts' in 1.0%, and such a form of another defect in 2.4%. That test covered only neutral states. r²SCAN+rVV10 relaxed the lowest few at each charge in the main cell of 108 sites at Γ, and HSE06, which has no dispersion here, relaxed the lowest few of those, and each charge's shape at the next. r²SCAN+rVV10 also tried HSE06's lowest. rev-vdW-DF2 relaxed only r²SCAN+rVV10's lowest, or failing that HSE06's. Each of these three functionals has its own lattice, which is held. Forces were brought under 0.025 eV/Å. The charges from −2 to +2 were tried. The screened hybrid is a single point on HSE06's structure. It is r²SCAN with a share of exact exchange that follows the sheet's calculated screening, from 10% at short range to 100% at long range. Spin–orbit coupling is only in the values that name it, which are single points with any moment along the normal. Each listed charge's lowest state in the main cell was tested by our DFT code's search for lower electronic states. A charged cell is corrected to a lone defect by our own form of the dielectric-slab correction (after Komsa and others, Phys. Rev. X 4, 031044), with r²SCAN+rVV10's static polarisabilities and the far atoms' potentials. VASP 6.6.1 repeated r²SCAN+rVV10's structures as single points.", "lab_check_and_known_error": "This kind missed its lab check for levels, sites and ionisation energies, and passed it for the type of doping. The levels were measured by tunnelling in Mo and W dichalcogenides on substrates, while these sheets are free, and are themselves uncertain by 0.1 to 0.35 eV. With spin–orbit shifts added, HSE06's one-electron levels missed 21 measured depths by 0.30 eV on average (14% of the gap, against a mark of 10%), mostly by being shallower, and ordered 87% of clearly different pairs rightly. Its charge transition levels missed 12 by 0.29 eV (15%), the screened hybrid's by 0.27 (14%), and both ordered only 55% rightly. HSE06 had the measured type of doping in 24 of 26 cases, and the site, shape or spin in 10 of 14, some of them measured on thicker crystals, and two hosts' ionisation energies missed by 3% on average. Before doubtful measurements were set aside those were 25 of 29, 10 of 15 and, for three hosts, 6%. No formation energy was checked against a measurement. In r²SCAN+rVV10, and mostly in Mo and W dichalcogenides, a cell about twice as large moved formation energies and levels by 0.02 eV on average (under 1% of the mean energy or gap), though a shallow carrier's can move by 0.2. In that functional VASP repeated 49 formation energies to 0.02 eV on average (0.7% of their mean size), and 99 levels to under 0.01 eV (0.3% of the gap). In 59 cases from across this kind, a search with three times the starts found an HSE06 state that was over 0.1 eV lower (4% of a typical gap) at 10 of 195 charges, by up to 0.85 eV, though at none in a Mo or W dichalcogenide.", "definitions": "A defect counts as named while its guests stay near their sites and no other atom leaves its own by most of a bond. Other defects of the same atoms, such as swaps, weren't searched in full. Charge transition levels are thermodynamic, between the lowest shapes and spins found at each charge, and include the weakly screened energy of charging a sheet in vacuum. Of the band gaps, only the screened hybrid's and G₀W₀'s have that energy too, so a level just beyond another method's edge (a negative depth) can be inside a free sheet's gap. The screened hybrid's depths can be a few tenths of an eV too large, as its gap is mostly wider than G₀W₀'s and lacks spin–orbit coupling. A substrate or a dielectric would narrow the gap, and make donors and acceptors shallower. A carrier spreads over the cell if its mean weight on the outer half of the atoms is over 60% of that on all. A charge that is only such a carrier isn't counted, and a method that doesn't hold a charge has no value for its levels. A defect that is positive at mid-gap acts as a donor, and one that is negative as an acceptor, while a neutral one may still be a deep trap. There two charges are given where a level lies within 0.1 eV, and a neutral defect's spread carrier counts as given up. The screening length is 2π times the in-plane polarisability. One-electron levels are Kohn–Sham eigenvalues above that method's valence band, aligned by the far atoms with no charge correction. They're among the ten bands on either side of the last filled one, less those that spread over the cell. Without spin or spin–orbit coupling each holds two electrons. HSE06's solid reservoirs have r²SCAN+rVV10's cells, which are scaled to its own minimum unless they hold layers, chains or molecules. In a limit that is rich in one of the host's elements, the monolayer sets the other's, and no further compound is considered. A method in which the monolayer is unstable against its elements has no such limits. Heights count from the bent sheet, and nearest atoms are in Å from the defect's middle, with z along the normal. Moments are Hirshfeld's. A small v is a vacancy.", "notes": ["At the charge -1, r²SCAN+rVV10 didn't hold a further electron at the defect.", "At the charge -2, r²SCAN+rVV10 didn't hold a further electron at the defect."], "host_values": {"lattice_constants_Å": {"HSE06": [3.823], "r²SCAN+rVV10": [3.815], "rev-vdW-DF2": [3.848]}, "bonds_in_HSE06_Å": {"Sn–Se": [2.7]}, "band_gap_eV": {"HSE06": 1.52, "screened hybrid": 2.36, "r²SCAN+rVV10": 1.1, "rev-vdW-DF2": 0.71, "r²SCAN+rVV10 with spin–orbit coupling": 1.08, "G₀W₀ from r²SCAN, on HSE06's structure": 2.19}, "valence_band_from_the_vacuum_eV": {"HSE06": -6.58, "screened hybrid": -7.05, "r²SCAN+rVV10": -6.34, "rev-vdW-DF2": -6.17, "r²SCAN+rVV10 with spin–orbit coupling": -6.29}, "static_screening_length_in_r²SCAN+rVV10_Å": 57.8, "carriers_trapped_by_the_perfect_sheet": {"about": "In the same cells and methods, the sheet with no defect was searched for a pair of holes or of electrons that traps itself, from joined atoms and broken bonds, and in HSE06 for a single carrier, from a few distortions. A positive depth means that they are lower trapped than in the band, and a negative one that the state is metastable. No barrier to trapping was calculated, and none of this was checked against a measurement.", "states": [{"carriers": "two holes", "structure_in_HSE06": "Of the host's atoms, these have drawn together: Se–Se from 3.82 to 2.39 Å. Of the host's atoms, these have drawn apart: Se–Sn from 2.70 to 3.85 Å (×2). The sheet bends by 0.2 Å across the cell.", "transition": "(+2/0)", "above_the_valence_band_eV": {"HSE06": -0.08, "screened hybrid": 0.24, "r²SCAN+rVV10": -0.44}}]}, "formation_energy_eV_per_formula_unit": {"HSE06": -1.22, "r²SCAN+rVV10": -1.11, "rev-vdW-DF2": -0.81}}, "formation_energy_when_neutral_eV": {"caution": "Some of these results are doubtful; see the notes after them.", "from hcp Zn": {"HSE06": -0.13, "r²SCAN+rVV10": -0.04, "rev-vdW-DF2": -0.33, "r²SCAN+rVV10 in VASP": -0.05}, "notes_on_the_results": {"caution": ["At the charge 0 the adatom has sunk in and pushed the atom under it towards the other face, nearly as a split interstitial, so this isn't a plain adatom's value."]}}, "energy_released_as_the_free_neutral_atom_joins_the_sheet_eV": {"HSE06": 1.31, "r²SCAN+rVV10": 1.73, "rev-vdW-DF2": 1.43}, "charge_with_the_Fermi_level_at_mid_gap": {"HSE06": "0", "screened hybrid": "0", "r²SCAN+rVV10": "0", "rev-vdW-DF2": "0"}, "charges_stable_within_the_gap": {"HSE06": [2, 1, 0], "screened hybrid": [2, 1, 0]}, "charge_transition_levels": [{"transition": "(+2/+1)", "caution": "Some of these results are doubtful; see the notes after them.", "from_the_vacuum_eV": {"HSE06": -6.25, "screened hybrid": -6.42, "r²SCAN+rVV10": -6.45, "rev-vdW-DF2": -6.44, "r²SCAN+rVV10 with spin–orbit coupling": -6.44, "r²SCAN+rVV10 in VASP": -6.45}, "above_the_valence_band_eV": {"HSE06": 0.33, "screened hybrid": 0.63, "r²SCAN+rVV10": -0.11, "rev-vdW-DF2": -0.27, "r²SCAN+rVV10 with spin–orbit coupling": -0.14}, "below_the_conduction_band_eV": {"HSE06": 1.19, "screened hybrid": 1.73, "r²SCAN+rVV10": 1.21, "rev-vdW-DF2": 0.98, "r²SCAN+rVV10 with spin–orbit coupling": 1.22}, "notes_on_the_results": {"caution": ["At the charge +1 the adatom has sunk in and pushed the atom under it towards the other face, nearly as a split interstitial, so this level may join two forms."]}}, {"transition": "(+1/0)", "caution": "Some of these results are doubtful; see the notes after them.", "from_the_vacuum_eV": {"HSE06": -5.96, "screened hybrid": -6.0, "r²SCAN+rVV10": -6.0, "rev-vdW-DF2": -6.14, "r²SCAN+rVV10 with spin–orbit coupling": -5.99, "r²SCAN+rVV10 in VASP": -6.01}, "above_the_valence_band_eV": {"HSE06": 0.62, "screened hybrid": 1.05, "r²SCAN+rVV10": 0.33, "rev-vdW-DF2": 0.03, "r²SCAN+rVV10 with spin–orbit coupling": 0.3}, "below_the_conduction_band_eV": {"HSE06": 0.91, "screened hybrid": 1.31, "r²SCAN+rVV10": 0.77, "rev-vdW-DF2": 0.68, "r²SCAN+rVV10 with spin–orbit coupling": 0.77}, "notes_on_the_results": {"caution": ["At the charges +1 and 0 the adatom has sunk in and pushed the atom under it towards the other face, nearly as a split interstitial, so this isn't a plain adatom's value."]}}], "agreement_of_the_methods": "HSE06, r²SCAN+rVV10 and rev-vdW-DF2 agree on the sign of the formation energy from the elements, and span 0.29 eV, or 88% of the largest. HSE06, screened hybrid, r²SCAN+rVV10 and rev-vdW-DF2 agree on its charge at mid-gap. From the vacuum, the 4 functionals' (+2/+1) levels span 0.20 eV, or 13% of HSE06's gap. From the vacuum, the 4 functionals' (+1/0) levels span 0.18 eV, or 12% of HSE06's gap.", "states": [{"charge": 2, "method": "HSE06", "net_spin_μB": 0, "structure": "One Zn lies 0.44 Å beyond the sheet's outer plane of atoms, in a hollow, with 3 Se at 2.35 (×2) and 2.49 Å. Of the host's atoms, these have drawn apart: Se–Sn from 2.70 to 4.09 Å (×2). The sheet bends by 0.4 Å across the cell.", "Bader_charges_e": ["Zn +0.80"], "one_electron_levels_in_the_gap_eV": {"HSE06": [], "r²SCAN+rVV10 with spin–orbit coupling": []}, "charge_correction_eV": 2.28, "nearest_atoms": ["Zn 0.00 0.00 1.92", "Se -0.46 2.30 1.92", "Se 1.76 -1.55 1.92", "Se -2.02 -1.16 1.04", "Sn -0.71 -0.41 -1.12", "Se 1.49 0.86 -1.29", "Sn 3.50 -0.27 0.34", "Sn 1.52 3.17 0.34", "Se 3.42 1.98 1.80"], "next_states_found": [{"higher_by_eV": {"HSE06": 0.04}, "net_spin_μB": 0, "structure": "One Zn lies 1.05 Å beyond the sheet's outer plane of atoms, in line with a site of Se on the sheet's far side along the normal, with 3 Se at 2.39 Å. Of the host's atoms, these have drawn apart: Se–Sn from 2.70 to 3.18 Å (×3). The sheet bends by 0.2 Å across the cell."}]}, {"charge": 1, "method": "HSE06", "net_spin_μB": 1, "structure": "One Zn lies 0.21 Å beyond the sheet's outer plane of atoms, in line with a site of Sn along the normal, with 3 Se at 2.40 Å and 1 Sn at 2.73 Å. Of the host's atoms, these have drawn apart: Se–Sn from 2.70 to 3.63 Å (×3).", "largest_moments_μB": ["Sn 0.26", "Se 0.10", "Se 0.10", "Se 0.10", "Zn 0.08"], "Bader_charges_e": ["Zn +0.71"], "one_electron_levels_in_the_gap_eV": {"HSE06": ["0.39: up, filled, 64% on Se, 29% on Sn, 7% on Zn", "1.14: down, empty, 61% on Se, 33% on Sn, 7% on Zn"], "r²SCAN+rVV10 with spin–orbit coupling": ["0.25: filled", "0.67: empty"]}, "charge_correction_eV": 0.59, "nearest_atoms": ["Zn 0.00 0.00 1.67", "Se 0.00 2.40 1.66", "Se 2.08 -1.20 1.66", "Se -2.08 -1.20 1.66", "Sn 0.00 0.00 -1.06"], "next_states_found": [{"higher_by_eV": {"HSE06": 0.21}, "net_spin_μB": 1, "structure": "One Sn lies 1.10 Å along the normal and 0.40 Å sideways from a site of Sn, with 4 Se at 2.51 (×2), 2.55 and 2.63 Å. From it, that site's other neighbours are 2 Se at 4.12 Å. One Zn lies 1.87 Å along the normal and 0.47 Å sideways from a site of Sn, with 3 Se at 2.34 (×2) and 2.50 Å. The sheet bends by 0.3 Å across the cell."}]}, {"charge": 0, "method": "HSE06", "net_spin_μB": 0, "structure": "One Zn lies 0.14 Å beyond the sheet's outer plane of atoms, in line with a site of Sn along the normal, with 3 Se at 2.44 Å and 1 Sn at 2.58 Å. Of the host's atoms, these have drawn apart: Se–Sn from 2.70 to 3.62 Å (×3).", "Bader_charges_e": ["Zn +0.69"], "one_electron_levels_in_the_gap_eV": {"HSE06": ["0.62: filled, 63% on Se, 29% on Sn, 8% on Zn"], "r²SCAN+rVV10 with spin–orbit coupling": ["0.48 (×2): filled"]}, "nearest_atoms": ["Zn 0.00 0.00 1.60", "Se 2.11 -1.22 1.70", "Se -2.11 -1.22 1.70", "Se 0.00 2.44 1.70", "Sn 0.00 0.00 -0.98", "Sn 1.92 -3.33 0.00", "Sn 3.84 0.00 0.00", "Sn -1.92 -3.33 0.00", "Sn -3.84 0.00 0.00", "Sn -1.92 3.33 0.00", "Sn 1.92 3.33 0.00"]}], "lowest_neutral_shapes_of_the_search": [{"method": "r²SCAN+rVV10, roughly, in the small cell", "above_the_lowest_eV": 0.0, "net_spin_μB": 0, "structure": "One Zn lies 0.08 Å beyond the sheet's outer plane of atoms, in line with a site of Sn along the normal, with 3 Se at 2.42 Å and 1 Sn at 2.54 Å. Of the host's atoms, these have drawn apart: Se–Sn from 2.71 to 3.64 Å (×2) and Se–Sn from 2.71 to 3.65 Å."}, {"method": "r²SCAN+rVV10, roughly, in the small cell", "above_the_lowest_eV": 0.87, "net_spin_μB": 0, "structure": "One Zn lies 0.99 Å beyond the sheet's outer plane of atoms, in line with a site of Se on the sheet's far side along the normal, with 3 Se at 2.43 Å."}, {"method": "r²SCAN+rVV10, roughly, in the small cell", "above_the_lowest_eV": 1.33, "net_spin_μB": 0, "structure": "One Zn lies 2.46 Å beyond the sheet's outer plane of atoms, in line with a site of Sn along the normal, with 3 Se at 3.28, 3.30 and 3.34 Å. No covalent bond's length joins the Zn to the sheet."}], "run_times": ["r²SCAN+rVV10 single point in our DFT code (36 atoms): 18 s on 4 vCPUs (AMD EPYC).", "r²SCAN+rVV10 rough relaxations of the search, up to eight in turn, in our DFT code, 15 runs (37 atoms): 105 to 1,260 s each on 4 vCPUs (AMD EPYC 9755).", "relaxations with a learned potential, and not DFT (37 atoms): 3 s on one shared H100.", "r²SCAN+rVV10 single point in our DFT code, 5 runs (108 to 109 atoms): 45 to 203 s each on 16 vCPUs (AMD EPYC, AMD EPYC 9755).", "r²SCAN+rVV10 relaxation in our DFT code, 9 runs (109 atoms): 161 to 427 s each on 16 vCPUs (AMD EPYC 9755, Intel Xeon 6975P-C).", "HSE06 single point in our DFT code (108 atoms): 14 s on one H200.", "HSE06 relaxation in our DFT code, 8 runs (109 atoms): 13 to 26 s each on one H100.", "HSE06 search for a lower electronic state in our DFT code, 4 runs (109 atoms): 42 to 51 s each on one H100.", "r²SCAN+rVV10 search for a lower electronic state in our DFT code, 4 runs (109 atoms): 296 to 455 s each on 16 vCPUs (AMD EPYC 9755).", "screened hybrid single point in our DFT code (108 atoms): 36 s on one H200.", "screened hybrid single point with a search for a lower electronic state in our DFT code, 3 runs (109 atoms): 51 to 107 s each on one H100.", "rev-vdW-DF2 single point in our DFT code (108 atoms): 47 s on 16 vCPUs (AMD EPYC).", "rev-vdW-DF2 relaxation with a search for a lower electronic state in our DFT code, 3 runs (109 atoms): 164 to 434 s each on 16 vCPUs (AMD EPYC 9755, Intel Xeon Platinum 8488C).", "r²SCAN+rVV10 spin–orbit single point in our DFT code (108 atoms): 14 s on one H200.", "r²SCAN+rVV10 spin–orbit single point with a search for a lower electronic state in our DFT code, 3 runs (109 atoms): 18 to 37 s each on one H100."]}